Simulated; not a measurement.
{"formula": "BaRh2", "space_group": "Fd-3m", "property": "electric field gradients and quadrupole couplings", "method": {"name": "r²SCAN", "program": "dft", "known_error": "In our tests on 74 crystals, none a known magnet or with a U, 83 quadrupole couplings lay typically 10% from the measured ones, but small ones can be far off, and in four salts with nearly degenerate d orbitals Fe's Mössbauer splittings were mostly 1.6 to 3 times too large."}, "notes": ["The gradients are for atoms at rest. Vzz is the tensor's principal value of largest size.", "The gradients are those of the magnetic state, whose order, uneven filling of the orbitals or slight distortion can give a site a gradient or an asymmetry that the structure's symmetry forbids. Where it makes a site's atoms differ, the largest is given.", "The remaining notes are on the crystal's structure and ground state.", "A real form can lie above another if it is made at high pressure or temperature. DFT can also misrank two forms, as r²SCAN puts rutile above anatase, and hcp Co above bcc."], "caution": "The crystal's structure or ground state is in some doubt; see the notes after the results.", "structure": {"origin_choice": 2, "cell": {"a": 7.859}, "sites": [["Ba", "8a", 0.125, 0.125, 0.125], ["Rh", "16d", 0.5, 0.5, 0.5]], "relaxed_in": "r²SCAN", "starting_structure": "a calculated one from the Materials Project"}, "values": {"sites": {"Ba": {"Vzz_1e21_V_per_m2": 0.0}, "Rh": {"Vzz_1e21_V_per_m2": -4.5, "asymmetry": 0.0, "Vzz_axis": "along ⟨111⟩"}}}, "ground_state": {"method": "r²SCAN", "program": "dft", "energy_above_hull_meV_per_atom": 42, "magnetic_order": "ferromagnetic"}, "notes_on_the_results": {"notes": ["By Löwdin's projections, Rh's d orbitals hold 8.32 electrons, and dxy + dx²−y² − (dxz + dyz)/2 − dz² is +0.29, with z along the axis of Vzz. These counts move charge from anions to cations, so they compare only between sites with like neighbours, and to about 0.03 electron. A positive imbalance makes Vzz more positive, but uneven p orbitals, which aren't counted, often outweigh it.", "The remaining notes are on the crystal's structure and ground state.", "The crystal lies 42 meV per atom above another structure of this formula, one from our own calculations in space group P4_332.", "DFT often gives a metal weak moments that the real one lacks, so this one's may not be real."]}, "run_times": {"this_property": ["r²SCAN single point with electric field gradients (6 atoms, 15×15×15 k-mesh, spin-polarised): 29 s on 16 vCPUs (AMD EPYC).", "r²SCAN single point with electric field gradients (6 atoms, 12×12×12 k-mesh, spin-polarised): 17 s on 4 vCPUs (AMD EPYC).", "r²SCAN single point (6 atoms, 9×9×9 k-mesh, spin-polarised): 12 s on 4 vCPUs (AMD EPYC).", "Together these used 9.7 vCPU-minutes."]}}